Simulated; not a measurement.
{"formula": "Na3ThBr7", "space_group": "Cm", "property": "refractive index and optical absorption", "method": {"name": "r²SCAN+rVV10 by independent particles, moved to HSE06's gap, without excitons, local fields, phonons or spin–orbit coupling", "program": "dft", "known_error": "In our tests on 54 crystals with direct gaps over 1.2 eV, it missed the refractive index measured below the gap by 3% on average, while Abbe numbers were about a quarter too high, and absorption near the edge was often only half the measured."}, "notes": ["The onsets rest on HSE06's gap, which is too narrow in such halides, and leave out excitons, which lower a real edge and so take back part of that error. In our tests on five, that gap lay from 1.5 eV under the measured edge of absorption to 0.3 above it.", "The remaining notes are on the crystal's structure and ground state.", "The gap of a halide in r²SCAN+rVV10 is typically 25 to 35% too narrow, by our tests.", "With spin–orbit coupling a gap in r²SCAN+rVV10 is usually too narrow, so it needn't be nearer the real one than the gap without."], "caution": "Some of these results are doubtful; see the notes after them.", "structure": {"cell": {"a": 12.18, "b": 8.691, "c": 7.85, "beta": 118.16}, "sites": [["Na", "2a", 0, 0, 0], ["Na", "4b", 0.0196, 0.2814, 0.4563], ["Th", "2a", 0.6192, 0, 0.0397], ["Br", "2a", 0.4168, 0, 0.1426], ["Br", "2a", 0.7043, 0, 0.7455], ["Br", "2a", 0.8989, 0, 0.2672], ["Br", "4b", 0.1828, 0.2274, 0.2807], ["Br", "4b", 0.4576, 0.2274, 0.765]], "relaxed_in": "r²SCAN+rVV10", "starting_structure": "a calculated one from the Alexandria database"}, "values": {"refractive_index_at_long_wavelengths": 1.75, "electronic_permittivity": 3.07, "refractive_index_at_589_nm": 1.79, "birefringence_at_long_wavelengths": 0.006, "birefringence_at_589_nm": 0.007, "abbe_number": 29, "onset_of_direct_absorption_at_1_per_μm_eV": 4.99, "onset_above_band_gap_eV": 0.08, "onset_of_direct_absorption_at_10_per_μm_eV": 5.11, "direct_absorption_at_589_nm_per_μm": 0, "efficiency_of_an_ideal_solar_cell_0.5_μm_thick_by_direct_absorption_percent": 0.0}, "ground_state": {"method": "r²SCAN+rVV10", "program": "dft", "energy_above_hull_meV_per_atom": 57, "magnetic_order": "none"}, "notes_on_the_results": {"notes": ["Every transition is moved up by 0.94 eV, which makes the least direct gap 4.91 eV, as in HSE06. That is also its band gap.", "The transition across r²SCAN+rVV10's least direct gap, at Γ, is forbidden or nearly so: its Kane energy 2|p|²/m is under 0.01 eV. The first transition at that point whose mean Kane energy is 1 eV or more lies 0.96 eV higher.", "The polarisations' onsets lie close together: their spread, from where one reaches 1 per μm to where all do, is 0.08 eV.", "Up to 12 eV, the mean ε₂, smoothed by 0.1 eV, has peaks of 2.2 at 5.6 eV and 4.0 at 8.9 eV.", "Spin–orbit coupling, which is left out, narrows the least direct gap by 0.08 eV, and may move the onsets by as much."]}, "run_times": {"this_property": ["HSE06 single point with band energies (11 atoms, 18 k-points, bands at 5 k-points): 28 s on 16 vCPUs (Intel Xeon).", "r²SCAN+rVV10 single point with independent-particle optics (11 atoms, 48 k-points, 120 bands, k·p interpolation between the k-points): 2.4 min on 4 vCPUs (Intel Xeon).", "r²SCAN+rVV10 single point with independent-particle optics (11 atoms, 48 k-points, 1 k-point for the optics, 42 empty bands): 89 s on 4 vCPUs (Intel Xeon).", "Together these used 23 vCPU-minutes."]}}